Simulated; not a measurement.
{"formula": "Sc4AuC2Sb", "space_group": "P-6m2", "property": "magnetic ground state among collinear orders", "method": {"name": "r²SCAN", "program": "dft", "known_error": "On metals with no moment on V to Ni or in an f shell in our tests, it told rightly whether a magnet has a net moment or is an antiferromagnet in 4 of 7, gave moments to 7 of 18 that have no magnetic order, and made weak magnets' moments several times too large. Its competing phases and elements may have used any of our builds. Put on one zero, their energies agreed within 0.13 meV per atom in nine of ten, but about one magnetic run in fifty ended in another state."}, "notes": ["The moments are spins alone, and a site's is that within a sphere whose radius is about 0.4 of its atom's shortest bond.", "A label such as Sc2 counts that element's sites, in the structure's order.", "The values with spin–orbit coupling rest on a further run, with no atom moved and the spins started along c. All the others leave it out.", "The polarisation is averaged over about 0.1 eV.", "r²SCAN can give a metal moments that are too large, or that the real one lacks, and can choose the wrong order."], "caution": "Some of these results are doubtful; see the notes after them.", "structure": {"cell": {"a": 3.409, "c": 13.816}, "sites": [["Sc", "2g", 0, 0, 0.3276], ["Sc", "2h", "1/3", "2/3", 0.1537], ["Au", "1a", 0, 0, 0], ["C", "2i", "2/3", "1/3", 0.2428], ["Sb", "1d", "1/3", "2/3", 0.5]], "relaxed_in": "r²SCAN", "starting_structure": "a calculated one from the Open Quantum Materials Database"}, "values": {"magnetic_order": "ferromagnetic", "kind_of_order_is_decided_in_this_method": false, "net_moment_μB_per_formula_unit": 0.69, "magnetisation_T": 0.058, "site_moments_μB": {"Sc2": 0.1, "Au": 0.03}, "spin_polarisation_at_fermi_level_percent": 17, "with_spin_orbit": {"net_spin_moment_μB_per_formula_unit": 0.73}, "without_it_on_the_same_k_points": {"net_spin_moment_μB_per_formula_unit": 0.8}, "list_of_orders": [{"order": "parallel spins", "energy_meV_per_magnetic_atom": 0}, {"order": "no moments", "energy_meV_per_magnetic_atom": 26}]}, "ground_state": {"method": "r²SCAN", "program": "dft", "energy_above_hull_meV_per_atom": 34}, "notes_on_the_results": {"notes": ["By their coarse meshes of k-points, the list's energies can be several meV off.", "The magnetic order is undecided, since a rougher run with opposed spins, which are slight within the atomic spheres, ended near or below parallel spins and wasn't followed up. The values are for the lowest of the other states.", "No state is clearly lower than this one, of those found from six collinear starts. The list's distances and energies, per magnetic atom, are from rougher runs with fewer k-points, on the structure relaxed from parallel spins. With the two compared states relaxed and with the full k-points, the best other state lies 23 meV per magnetic atom higher. Most of the moment lies outside the spheres of the atoms that count as magnetic, so these energies aren't couplings between those atoms' spins. One rougher run, whose opposed spins are slight within the atomic spheres, ended 0.2 meV per magnetic atom above parallel spins, and isn't counted among the other states. So parallel spins may lead by less or not at all. The atoms that count as magnetic here are half of the Sc."]}}